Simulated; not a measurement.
{"material": "amorphous Co₇₄P₂₁Ga₅", "nominal_atomic_percent": {"Co": 74.0, "Ga": 5.0, "P": 21.0}, "how_its_cells_were_made": "The learned potential PET-OMat-S 1.0 cooled 4 melts of about 100 atoms (starting temperature 1600 K) at 17 to 54 K/ps, with its pressure corrected to DFT's, to 45% of their starting temperature, and then to 300 K in a few ps. VASP, in r²SCAN at one k-point, with collinear spin from a ferromagnetic start, then relaxed each glass's atoms and volume at 0 K. So fast a quench leaves more disorder than a real glass has, and the composition may really crystallise or unmix.", "cell": "Number 1 of 4. One cell's values scatter about the glass's.", "atoms_in_the_cell": {"Co": 74, "Ga": 5, "P": 21}, "structure": {"method": "A learned potential's quench, relaxed in r²SCAN by VASP.", "cubic_cell_side_angstrom": 10.366, "positions_angstrom": {"Co": [[8.32, 0.37, 9.88], [1.13, 8.62, 1.54], [3.21, 7.25, 2.26], [5.62, 6.12, 8.0], [1.77, 0.38, 2.59], [10.31, 4.75, 1.56], [7.8, 4.7, 7.53], [0.12, 3.83, 3.89], [0.19, 0.33, 0.51], [1.87, 7.63, 7.85], [9.95, 1.47, 2.6], [3.5, 1.83, 6.23], [9.82, 2.61, 0.34], [6.42, 9.41, 0.83], [8.73, 2.6, 6.66], [1.36, 4.17, 10.2], [0.34, 7.83, 9.73], [5.43, 3.14, 8.55], [3.59, 6.65, 6.31], [1.7, 9.86, 8.96], [6.33, 2.24, 3.19], [8.32, 3.7, 2.41], [7.82, 1.56, 1.36], [9.62, 7.07, 1.48], [5.92, 1.24, 9.92], [4.02, 9.51, 2.07], [2.69, 3.64, 4.62], [3.7, 1.41, 8.87], [0.84, 2.61, 6.11], [0.94, 6.86, 3.15], [1.45, 5.15, 6.81], [7.78, 9.4, 5.41], [5.51, 0.81, 7.48], [1.83, 0.18, 5.18], [6.71, 1.2, 5.38], [7.88, 2.63, 9.04], [4.48, 5.52, 1.34], [3.56, 3.48, 10.32], [8.38, 7.63, 3.7], [4.23, 3.43, 2.53], [6.14, 3.47, 0.74], [10.27, 9.36, 3.85], [9.18, 5.81, 9.81], [9.72, 6.52, 7.49], [5.79, 8.62, 7.01], [5.77, 10.05, 3.68], [1.58, 7.99, 5.46], [9.64, 0.68, 5.55], [4.11, 8.3, 4.56], [10.26, 1.41, 8.38], [3.7, 1.49, 1.14], [1.73, 1.84, 10.06], [4.55, 9.54, 9.34], [8.29, 8.18, 10.02], [6.55, 6.35, 0.2], [0.45, 9.5, 6.94], [5.14, 3.3, 4.92], [8.0, 4.65, 4.87], [8.36, 8.67, 7.64], [1.52, 6.35, 0.73], [10.15, 6.16, 5.08], [10.05, 3.85, 8.44], [2.91, 8.02, 10.17], [7.9, 0.61, 7.48], [5.73, 7.28, 2.72], [3.12, 5.6, 8.82], [2.11, 3.14, 8.14], [9.05, 9.47, 1.68], [4.12, 5.64, 3.93], [3.3, 9.56, 6.98], [1.68, 2.76, 1.88], [7.58, 6.92, 6.14], [3.84, 1.41, 3.69], [8.07, 0.17, 3.39]], "Ga": [[2.31, 4.9, 2.42], [6.26, 4.81, 2.98], [3.79, 4.23, 6.82], [8.5, 2.38, 4.3], [5.8, 5.51, 5.67]], "P": [[9.16, 5.61, 3.22], [0.92, 5.87, 8.88], [4.05, 7.67, 8.21], [6.68, 9.62, 8.92], [9.56, 8.13, 5.76], [9.85, 9.6, 8.94], [6.29, 7.97, 4.71], [4.68, 0.08, 5.51], [7.56, 7.74, 1.66], [1.37, 1.99, 4.02], [2.48, 10.19, 0.53], [4.88, 7.81, 0.73], [7.64, 6.74, 8.48], [2.2, 8.85, 3.53], [6.54, 2.92, 6.71], [8.16, 4.17, 0.3], [5.62, 0.82, 1.77], [2.08, 5.87, 4.84], [1.84, 0.97, 7.36], [5.09, 4.93, 9.68], [9.72, 4.49, 6.31]]}}, "density": {"method": "The volume that VASP's r²SCAN gave after the learned potential's quench.", "known_error": "Against 31 measured amorphous metals it was 3% high on average, and its root-mean-square error in a change was 9%.", "g_per_cm3": 7.99}}